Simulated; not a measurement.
{"formula": "Sc6PtGa2", "space_group": "Immm", "property": "Bader charges", "method": {"name": "r²SCAN, with Bader's analysis of the density", "program": "our DFT code", "known_error": "In our tests on over 100 crystals, our DFT code's and VASP's mean charges of an element differed by 0.01 e in the median, and by about 0.3 e at most, in perchlorates, where our DFT code's match a calculation with all the electrons."}, "notes": ["Sites are numbered by element in the order of the structure's list, and are given only where an element's atoms differ by 0.05 e or more.", "A Bader charge is not an oxidation state: in a salt it's usually smaller, and in an alloy it also counts how the atoms share the space.", "Our own script averages the atoms' charges, and gives any maximum of the density on a bond between two like atoms of a non-metal or metalloid to those atoms.", "Electrons between the atoms, as in an electride, count as an atom's unless the density has a maximum there.", "The values leave out spin–orbit coupling."], "caution": "The crystal's structure or ground state is in some doubt; see the notes after the results.", "structure": {"cell": {"a": 8.789, "b": 9.018, "c": 9.381}, "sites": [["Sc", "8l", 0, 0.2882, 0.3279], ["Sc", "8m", 0.1901, 0, 0.2583], ["Sc", "8n", 0.1781, 0.267, 0], ["Pt", "2a", 0, 0, 0], ["Pt", "2c", 0.5, 0.5, 0], ["Ga", "4e", 0.3447, 0, 0], ["Ga", "4j", 0.5, 0, 0.3707]], "relaxed_in": "r²SCAN", "starting_structure": "a calculated one from the Alexandria database"}, "values": {"mean_charges_e": {"Sc": 1.2, "Pt": -3.23, "Ga": -1.97}, "charges_of_unlike_sites_e": {"Sc1": 1.29, "Sc2": 0.95, "Sc3": 1.35, "Pt1": -2.93, "Pt2": -3.54, "Ga1": -1.85, "Ga2": -2.09}, "mean_basin_volumes_Å3": {"Sc": 15.0, "Pt": 40.1, "Ga": 27.8}}, "ground_state": {"method": "r²SCAN", "program": "our DFT code", "energy_above_hull_meV_per_atom": 54, "magnetic_order": "ferromagnetic"}, "notes_on_the_results": {"notes": ["The remaining notes are on the crystal's structure and ground state.", "DFT often gives a metal weak moments that the real one lacks, so this one's may not be real."]}, "run_times": {"this_property": ["Our DFT code, r²SCAN single point with Bader charges (18 atoms, 256 k-points, spin-polarised): 55 s on 16 vCPUs (AMD EPYC)."]}}